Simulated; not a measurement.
{"material": "LaZn on GaN(10-10)", "family": "contacts to nitride semiconductors", "design": {"semiconductor": "GaN", "face": "(10-10)", "contact": "LaZn"}, "name": "LaZn on GaN(10-10)", "semiconductor": "GaN", "semiconductor_face": "(10-10)", "contact": "LaZn", "contact_structure": "relaxed from COD 9008827", "contact_space_group": "Pm-3m", "spin": "none, so any magnetic order is left out", "terminating_element": null, "segregated_element": null, "method": "Periodic cells of alternating semiconductor and contact, each with two interfaces and its own orientation of the contact, which takes the strain. The learned potential PET-MAD chose each cell's endings and arrangement. Our DFT code then relaxed all but the semiconductor's middle in r²SCAN (PAW, 480 eV). A barrier joins r²SCAN's Fermi level to the bulk's HSE06 band edges through the electrostatic potential in that middle, with spin–orbit coupling in the valence edge. It and the interface energy are means of the cell's two interfaces. The interface energy is against the bulk semiconductor and the strained contact, whose strain energy is the learned potential's, at the chemical potentials given, which are in the middle of any range that is left free, and against the pure element for any added atoms. That with no reservoir has each cell at the potentials that favour it least, of those that the two crystals allow. A relaxation has settled once its forces are under 0.12 eV/Å and the next step promises under 0.03 eV, or once they are under 0.35 eV/Å and two steps have gained under 0.03 eV.", "check_against_measurements": {"summary": "This method failed its comparison with measurements on such contacts. Against published electron barriers of 13 contacts on GaN and AlN, it was 1.16 eV off (root mean square), though studies of n-type and p-type layers differ by more than that among themselves. Within one study, the difference between two contacts was 1.00 eV off, which is worse than the 0.42 eV of predicting none. AlGaN₂, BN, most compounds and interface energies are unchecked. That comparison came before the search was made to favour stoichiometric faces, and a rerun of most of its cases was still worse than predicting none. The calculated gaps of GaN and AlN are 3.15 and 5.61 eV, against a measured 3.43 (Liu et al., MRS Proceedings) and 6.02 (Physical Review B 82, 075208, 2010). So these values are this method's, and aren't known to be a real contact's.", "properties": {}}, "notes": ["every interface is clean and at 0 K; the search lets the outer 3 to 4 Å of each crystal mix, which for a reactive metal can take up most or all of the contact, as that may be only 11 Å thick", "the search is short and can miss the lowest arrangement, and the barriers have no image lowering or band bending", "the k-mesh is shifted to leave out the zone's centre, so states at a band's very edge aren't sampled; a negative barrier means that the Fermi level lies in the band, and its size is rough", "VASP supplied the band edges' small steps from the k-mesh to the true extrema, and the spin–orbit shift", "in choosing the cells, any more or less N than a stoichiometric face has was priced at whichever end of the semiconductor's range of chemical potentials favours it least"], "caution": "Some of these results are doubtful; see the notes after them.", "electron_barrier_eV": 1.02, "hole_barrier_eV": 2.13, "hse06_band_gap_eV": 3.15, "interface_energy_J_per_m2": 0.15, "interface_energy_with_no_reservoir_J_per_m2": 0.41, "values_are": "means over the cells", "cells_without_a_result": 0, "barrier_standard_error_eV": 0.38, "barrier_standard_error_is": "from the difference between a cell's two interfaces", "chemical_potentials_against_the_elements_eV": {"Ga": -0.65, "N": -0.65, "La": -0.34, "Zn": -0.34}, "cells": [{"contact_face": "(111)", "contact_strains_percent": [4.1, -2.1], "area_angstrom2": 49.7, "formula": "Ga47La15N48Zn12", "electron_barrier_eV": 1.02, "hole_barrier_eV": 2.13, "interface_energy_J_per_m2": 0.15, "rough_electron_barriers_at_the_semiconductors_upper_and_lower_faces_from_the_field_in_its_middle_eV": [1.41, 0.64], "k_mesh": [6, 4, 1], "largest_force_eV_per_angstrom": 0.106, "relaxation_settled": true, "thickest_mixed_layer_angstrom": 2.2, "contact_atoms": 27, "contact_atoms_over_3.6_angstrom_from_the_semiconductors": 15, "structure_from_the_learned_potential": {"lattice_angstrom": [[0.0, 5.194, 0.0], [-9.565, 0.0, 0.0], [1.806, 0.942, 36.977]], "species": ["Zn", "Zn", "La", "La", "Zn", "Zn", "La", "La", "La", "Ga", "N", "N", "Ga", "N", "Ga", "N", "N", "Ga", "Ga", "Ga", "Ga", "N", "Ga", "N", "N", "N", "N", "N", "Ga", "Ga", "Ga", "Ga", "N", "Ga", "N", "Ga", "N", "Ga", "N", "Ga", "N", "Ga", "N", "Ga", "N", "Ga", "N", "Ga", "N", "Ga", "N", "Ga", "N", "Ga", "N", "Ga", "N", "Ga", "N", "Ga", "N", "Ga", "N", "Ga", "N", "Ga", "N", "Ga", "N", "Ga", "N", "Ga", "N", "Ga", "N", "Ga", "N", "Ga", "N", "Ga", "Ga", "Ga", "N", "N", "N", "N", "Ga", "Ga", "N", "N", "Ga", "Ga", "N", "Ga", "Ga", "N", "N", "N", "Ga", "N", "Ga", "N", "La", "N", "La", "La", "Ga", "Zn", "La", "Zn", "Zn", "Zn", "La", "La", "Zn", "Zn", "La", "La", "Zn", "Zn", "La", "La"], "cartesian_positions_angstrom": [[-4.361, 5.03, -16.31], [-9.101, 2.709, -14.764], [-5.968, 2.614, -14.447], [-1.119, 0.067, -14.293], [-4.253, 0.067, -13.861], [-7.515, 5.042, -13.072], [-2.899, 2.784, -12.123], [-8.856, 2.334, -11.759], [-4.935, 0.141, -10.716], [-1.553, 5.194, -10.324], [-4.697, 2.874, -10.352], [-1.511, 3.173, -10.182], [-8.012, 4.897, -10.133], [-9.551, 0.649, -9.288], [-6.386, 2.614, -9.246], [-3.07, 0.58, -9.228], [-6.579, 0.678, -9.179], [-3.142, 2.506, -9.141], [-9.59, 2.623, -9.031], [-3.173, 5.174, -7.4], [-0.006, 5.222, -7.36], [-6.367, 3.248, -7.404], [-6.395, 5.209, -7.36], [-3.182, 3.221, -7.368], [-0.012, 3.263, -7.268], [-4.779, 0.631, -6.475], [-1.598, 0.637, -6.442], [-7.98, 0.646, -6.432], [-4.783, 2.589, -6.447], [-7.944, 2.598, -6.422], [-1.618, 2.586, -6.39], [-4.781, 0.003, -4.608], [-4.784, 3.236, -4.62], [-1.593, 0.003, -4.589], [-1.599, 3.244, -4.586], [-7.974, 0.004, -4.585], [-7.965, 3.242, -4.602], [-6.377, 2.599, -3.682], [-6.377, 0.642, -3.682], [-3.188, 2.599, -3.682], [-3.188, 0.642, -3.682], [0.0, 2.599, -3.682], [0.0, 0.642, -3.682], [-3.188, 0.002, -1.841], [-3.188, 3.239, -1.841], [0.0, 0.002, -1.841], [0.0, 3.239, -1.841], [-6.377, 0.002, -1.841], [-6.377, 3.239, -1.841], [-4.783, 2.599, -0.92], [-4.783, 0.642, -0.92], [-1.594, 2.599, -0.92], [-1.594, 0.642, -0.92], [-7.971, 2.599, -0.92], [-7.971, 0.642, -0.92], [-1.594, 0.002, 0.92], [-1.594, 3.239, 0.92], [-7.971, 0.002, 0.92], [-7.971, 3.239, 0.92], [-4.783, 0.002, 0.92], [-4.783, 3.239, 0.92], [-3.188, 2.599, 1.841], [-3.188, 0.642, 1.841], [0.0, 2.599, 1.841], [0.0, 0.642, 1.841], [-6.377, 2.599, 1.841], [-6.377, 0.642, 1.841], [0.0, 0.002, 3.682], [0.0, 3.239, 3.682], [-6.377, 0.002, 3.682], [-6.377, 3.239, 3.682], [-3.188, 0.002, 3.682], [-3.188, 3.239, 3.682], [-1.597, 2.601, 4.591], [-1.592, 0.644, 4.602], [-7.965, 2.603, 4.605], [-7.968, 0.644, 4.599], [-4.785, 2.601, 4.599], [-4.787, 0.643, 4.592], [-4.795, 5.192, 6.415], [-7.959, 5.198, 6.428], [-1.58, 5.204, 6.44], [-1.608, 3.248, 6.428], [-4.794, 3.24, 6.442], [-7.952, 3.243, 6.454], [-3.205, 0.655, 7.314], [-3.2, 2.61, 7.352], [-9.568, 2.619, 7.334], [-9.533, 0.666, 7.351], [-6.374, 0.641, 7.37], [-6.369, 2.599, 7.416], [-3.241, 5.216, 9.115], [-0.116, 3.309, 9.121], [-6.372, 5.154, 9.163], [-9.503, 5.243, 9.188], [-3.237, 3.27, 9.23], [-6.315, 3.213, 9.258], [-1.61, 0.726, 9.944], [-1.641, 2.683, 10.084], [-4.752, 0.609, 10.18], [-4.762, 2.598, 10.242], [-7.892, 0.367, 10.363], [-8.192, 2.803, 10.799], [-1.253, 3.007, 12.015], [-2.011, 0.293, 12.095], [-5.984, 0.203, 12.173], [-4.476, 2.849, 13.029], [-8.675, 0.474, 13.975], [-0.872, 3.117, 14.246], [-7.049, 2.547, 13.989], [-3.719, 0.684, 14.647], [-7.486, 4.105, 15.784], [-4.573, 3.232, 16.045], [-8.368, 1.377, 16.858], [-5.531, 0.518, 17.455], [-0.539, 3.825, 17.567], [-2.439, 1.062, 17.624], [-7.291, 3.541, 19.105], [-3.943, 3.861, 19.256], [-9.436, 0.802, 19.577], [-1.074, 3.413, 20.657], [-5.562, 1.126, 20.514]]}, "structure_relaxed_in_r2scan": {"lattice_angstrom": [[0.0, 5.194, 0.0], [-9.565, 0.0, 0.0], [1.839, 0.832, 37.155]], "species": ["Zn", "Zn", "La", "La", "Zn", "Zn", "La", "La", "La", "Ga", "N", "N", "Ga", "N", "Ga", "N", "N", "Ga", "Ga", "Ga", "Ga", "N", "Ga", "N", "N", "N", "N", "N", "Ga", "Ga", "Ga", "Ga", "N", "Ga", "N", "Ga", "N", "Ga", "N", "Ga", "N", "Ga", "N", "Ga", "N", "Ga", "N", "Ga", "N", "Ga", "N", "Ga", "N", "Ga", "N", "Ga", "N", "Ga", "N", "Ga", "N", "Ga", "N", "Ga", "N", "Ga", "N", "Ga", "N", "Ga", "N", "Ga", "N", "Ga", "N", "Ga", "N", "Ga", "N", "Ga", "Ga", "Ga", "N", "N", "N", "N", "Ga", "Ga", "N", "N", "Ga", "Ga", "N", "Ga", "Ga", "N", "N", "N", "Ga", "N", "Ga", "N", "La", "N", "La", "La", "Ga", "Zn", "La", "Zn", "Zn", "Zn", "La", "La", "Zn", "Zn", "La", "La", "Zn", "Zn", "La", "La"], "cartesian_positions_angstrom": [[-4.546, 5.19, -16.256], [-9.147, 2.761, -14.993], [-5.897, 2.575, -14.629], [-1.231, 0.093, -14.243], [-4.298, 0.014, -13.813], [-7.467, 5.089, -13.376], [-2.932, 2.72, -12.102], [-8.8, 2.37, -11.874], [-4.94, 0.107, -10.673], [-1.526, 5.217, -10.361], [-4.708, 2.868, -10.305], [-1.519, 3.191, -10.18], [-8.033, 4.926, -10.141], [-9.554, 0.642, -9.247], [-6.421, 2.599, -9.253], [-3.065, 0.591, -9.222], [-6.582, 0.66, -9.153], [-3.138, 2.52, -9.13], [-9.586, 2.611, -9.071], [-3.162, 5.181, -7.406], [-0.003, 5.217, -7.365], [-6.37, 3.243, -7.387], [-6.396, 5.203, -7.352], [-3.178, 3.227, -7.346], [-0.004, 3.258, -7.288], [-4.772, 0.634, -6.469], [-1.591, 0.64, -6.434], [-7.982, 0.647, -6.42], [-4.785, 2.59, -6.45], [-7.948, 2.598, -6.427], [-1.606, 2.588, -6.4], [-4.78, 0.002, -4.613], [-4.783, 3.237, -4.612], [-1.593, 0.003, -4.594], [-1.596, 3.243, -4.585], [-7.974, 0.002, -4.589], [-7.967, 3.241, -4.597], [-6.377, 2.599, -3.682], [-6.377, 0.642, -3.682], [-3.188, 2.599, -3.682], [-3.188, 0.642, -3.682], [0.0, 2.599, -3.682], [0.0, 0.642, -3.682], [-3.188, 0.002, -1.841], [-3.188, 3.239, -1.841], [0.0, 0.002, -1.841], [0.0, 3.239, -1.841], [-6.377, 0.002, -1.841], [-6.377, 3.239, -1.841], [-4.783, 2.599, -0.92], [-4.783, 0.642, -0.92], [-1.594, 2.599, -0.92], [-1.594, 0.642, -0.92], [-7.971, 2.599, -0.92], [-7.971, 0.642, -0.92], [-1.594, 0.002, 0.92], [-1.594, 3.239, 0.92], [-7.971, 0.002, 0.92], [-7.971, 3.239, 0.92], [-4.783, 0.002, 0.92], [-4.783, 3.239, 0.92], [-3.188, 2.599, 1.841], [-3.188, 0.642, 1.841], [0.0, 2.599, 1.841], [0.0, 0.642, 1.841], [-6.377, 2.599, 1.841], [-6.377, 0.642, 1.841], [0.0, 0.002, 3.682], [0.0, 3.239, 3.682], [-6.377, 0.002, 3.682], [-6.377, 3.239, 3.682], [-3.188, 0.002, 3.682], [-3.188, 3.239, 3.682], [-1.597, 2.599, 4.598], [-1.591, 0.643, 4.596], [-7.965, 2.6, 4.611], [-7.969, 0.644, 4.591], [-4.784, 2.599, 4.605], [-4.785, 0.644, 4.585], [-4.789, 5.19, 6.419], [-7.962, 5.196, 6.431], [-1.578, 5.199, 6.444], [-1.602, 3.244, 6.424], [-4.786, 3.238, 6.437], [-7.949, 3.243, 6.449], [-3.197, 0.652, 7.314], [-3.194, 2.606, 7.356], [-9.561, 2.611, 7.341], [-9.538, 0.658, 7.348], [-6.373, 0.641, 7.347], [-6.363, 2.596, 7.417], [-3.233, 5.207, 9.132], [-0.091, 3.29, 9.118], [-6.368, 5.161, 9.159], [-9.503, 5.229, 9.201], [-3.213, 3.26, 9.212], [-6.294, 3.219, 9.242], [-1.608, 0.699, 9.976], [-1.62, 2.658, 10.083], [-4.763, 0.612, 10.148], [-4.74, 2.585, 10.226], [-7.895, 0.386, 10.315], [-8.151, 2.794, 10.803], [-1.224, 3.002, 11.987], [-1.982, 0.226, 12.132], [-5.92, 0.188, 12.202], [-4.434, 2.835, 13.008], [-8.606, 0.389, 13.799], [-0.783, 3.023, 14.179], [-6.973, 2.518, 14.006], [-3.759, 0.787, 14.719], [-7.357, 4.172, 15.729], [-4.418, 3.333, 16.085], [-8.768, 1.385, 16.629], [-5.807, 0.687, 17.194], [-0.83, 3.788, 17.689], [-2.667, 1.125, 17.913], [-7.301, 3.518, 18.828], [-3.885, 3.764, 19.408], [-9.301, 0.858, 19.616], [-0.943, 3.478, 20.799], [-5.88, 0.987, 20.566]]}}], "notes_on_the_results": {"notes": ["in its cell the two crystals have mixed, so the interface isn't abrupt: the barrier there is that of the mixed layer found, and not of the contact's own crystal and face, and the interface energy includes the heat of that reaction, as far as this thin cell and short search let it go", "the search could add or remove atoms at the chemical potentials given, as if from a reservoir, and the interface energy includes what that gained; had the two crystals been their only source, with pure elements left over, the same cells would give 0.41 J/m², or less if those elements reacted in turn"]}, "run_times": ["structure search with the learned potential PET-MAD (122 atoms): 466 s on 16 vCPUs (AMD EPYC).", "r²SCAN relaxation in our DFT code (122 atoms): 325 s on 16 vCPUs (Intel Xeon).", "r²SCAN single point in our DFT code (122 atoms): 1,023 s on 16 vCPUs (Intel Xeon)."]}